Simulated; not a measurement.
{"formula": "CuInSeS", "space_group": "Cc", "property": "point defect", "of": {"defect": "Se on S's site"}, "method": {"name": "HSE06 supercell at one k-point, with the atoms held where r²SCAN left them after a search in PBEsol, and corrected for its size", "program": "VASP 6.6.1, with our DFT code for the band gap and the permittivities, and pydefect 0.10.1 for the correction"}, "notes": ["Charges from +2 to −2 were calculated, in a supercell of 48 atoms whose images lie 10.6 Å apart. There, at one mean-value k-point, away from Γ, VASP relaxed 15 defect structures with PBEsol, and then, with r²SCAN, the best at each charge that the defect held. A relaxation stops, often at its first step in the second functional, once it is predicted to gain under 4 meV more in the first or 8 meV in the second, and that gain is counted. One that runs out of steps may have up to 50 meV left. The size correction (after Kumagai and Oba) uses a static permittivity of 11.5 to 12.0 by axis, from our DFT code's perturbation theory with r²SCAN. That functional gives this crystal a direct gap of only 0.25 eV, so the permittivity is a rough one, from a coarse k-mesh that avoids the points of high symmetry.", "VASP then ran HSE06 on one of the defect's structures and on the perfect cell, with the atoms held. Those are the states that were stable in r²SCAN or might become so, and the hybrid hasn't tested any other charge. The valence-band top is the perfect cell's highest level, moved by r²SCAN's step from its k-point to the true top, and the gap of 1.0 eV is HSE06's by our DFT code.", "An electron that might trap itself beside it wasn't sought. Only the nearest neighbours are listed, so longer bonds may be left out.", "The remaining notes are on the crystal's structure and ground state.", "r²SCAN puts Cu's and Ag's filled d levels too high, so such a compound's gap is typically 0.6 to 1.1 eV too narrow, and can close."], "values": {"host_band_gap_eV": 1.0, "stable_charges": [0], "transition_levels": []}, "structure": {"cell": {"a": 8.006, "b": 8.007, "c": 6.958, "beta": 125.06}, "sites": [["Cu", "4a", 0, 0.1088, 0], ["In", "4a", 0.0193, 0.3709, 0.4992], ["Se", "4a", 0.3713, 0.1419, 0.2489], ["S", "4a", 0.401, 0.3873, 0.7497]], "relaxed_in": "r²SCAN", "starting_structure": "a calculated one from the Open Quantum Materials Database"}, "ground_state": {"method": "r²SCAN", "program": "our DFT code", "energy_above_hull_meV_per_atom": 2, "magnetic_order": "none"}, "notes_on_the_results": {"notes": ["The defect is neutral at every Fermi level, with no level found in the gap. No positive state was found to be stable in the gap. No negative state was found to be stable in the gap.", "Counting from the valence-band top, the study from r²SCAN's energies, in the same gap, has no level in the gap.", "At a charge of 0, it has 2 Cu at 2.42 Å and 2 In at 2.59 Å, where S had 2 Cu at 2.29 Å and 2 In at 2.51 Å."], "on_the_method": {"known_error": "This sort of defect wasn't checked systematically, but donors' levels deeper than 0.1 eV were 0.3 eV from measured ones on average, and anion vacancies' 0.5 eV."}}, "run_times": {"this_property": ["Our DFT code, r²SCAN single point (8 atoms, 60 k-points): 11 s on 4 vCPUs (AMD EPYC).", "Our DFT code, HSE06 single point with band energies (8 atoms, 75 k-points, bands at 1 k-point): 77 s on 16 vCPUs (AMD EPYC).", "Our DFT code, r²SCAN single point with band energies (8 atoms, 5×5×5 k-mesh, bands at 4 k-points): 16 s on 4 vCPUs (AMD EPYC).", "Our DFT code, r²SCAN DFPT permittivity and Born charges with their ground state (8 atoms, 48 k-points): 2.9 min on 16 vCPUs (AMD EPYC).", "Our DFT code, r²SCAN DFPT Γ-point phonons with their ground state (8 atoms, 48 k-points): 13 min on 16 vCPUs (AMD EPYC).", "pydefect, finite-size charge corrections, 12 runs: 2 to 4 s each on 4 vCPUs, summing to 27 s.", "Its runs, timed or not, include those on the perfect crystal, and the semilocal search for the defect's structures."]}}